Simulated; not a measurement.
{"formula": "Mo4Cr2Al3C3", "space_group": "C2/c", "property": "orbital make-up of the electronic states", "method": {"name": "r²SCAN, with Löwdin's projections of the states", "program": "our DFT code", "known_error": "In our tests on 61 crystals, our DFT code and VASP agreed within 0.05 eV on a centre and 1 point on a share nine times in ten, but another choice of orbitals often changes a share by 10 to 60% of itself, and typically moves a centre by 0.1 eV, or by 0.3 for an early metal's d and 0.7 for a metal's p."}, "notes": ["Our DFT code projects the states on free atoms' orbitals, made orthogonal by Löwdin's method, and our own script averages over energy, so counts and shares are approximate.", "A shell's centre is the mean energy of the middle 80% of its filled states, over all its element's atoms, and its marks are the means around their 10% and 90% points. Its count includes its share of the bonds, so a formally empty shell has one too.", "Energies are from the Fermi level, and states are counted down to −17 eV. A shell may have gaps between its marks, so its centre is a mean and needn't be a level. Weight in a distant band can pull a mark far out, and the centre too.", "Densities of states are of both spins, and are converged to about 5%, except beside narrow peaks and in dips. Those at the Fermi level are averaged over about 0.1 eV, so beside a steep edge they take in its tail.", "The rest of the states lies in shells that aren't named, such as most elements' outer s, or in no orbital, as between the atoms. Most metals' empty p shells aren't projected on, so their neighbours' counts and shares take in part of that weight.", "The remaining notes are on the crystal's structure and ground state.", "r²SCAN puts the magnetic metals Cr, Fe and Co too low in energy beside many of their compounds, so one that has been made can seem unstable, most of all where that element is among its competing phases.", "r²SCAN can give a metal moments that are too large, or that the real one lacks, and can choose the wrong order."], "structure": {"cell": {"a": 8.912, "b": 5.138, "c": 13.697, "beta": 102.64}, "sites": [["Mo", "8f", 0.1128, 0.0827, 0.0881], ["Mo", "8f", 0.2198, 0.0844, 0.4118], ["Cr", "8f", 0.0546, 0.4158, 0.9113], ["Al", "4e", 0, 0.9099, 0.25], ["Al", "8f", 0.1626, 0.4215, 0.25], ["C", "4c", 0.25, 0.25, 0], ["C", "8f", 0.0805, 0.2587, 0.5001]], "relaxed_in": "r²SCAN", "starting_structure": "a calculated one from the Open Quantum Materials Database"}, "values": {"filled_shells": {"Mo 4d": {"electrons_per_atom": 5.2, "centre_eV": -3.55, "lower_mark_eV": -7.8, "upper_mark_eV": -0.7}, "Cr 3d": {"electrons_per_atom": 5.1, "centre_eV": -2.42, "lower_mark_eV": -5.9, "upper_mark_eV": -0.5}, "Al 3p": {"electrons_per_atom": 2.2, "centre_eV": -3.69, "lower_mark_eV": -7.5, "upper_mark_eV": -1.5}, "C 2p": {"electrons_per_atom": 3.1, "centre_eV": -5.35, "lower_mark_eV": -7.0, "upper_mark_eV": -3.0}}, "states_at_the_fermi_level_per_eV_per_atom": 0.42, "mean_states_per_eV_per_atom_in_ranges_from_the_fermi_level": {"−1.5 to 0 eV": 0.51, "−0.3 to 0 eV": 0.49, "0 to 0.3 eV": 0.5, "0 to 1.5 eV": 0.62}, "shares_at_the_fermi_level_percent": {"Mo 4d": 54, "Cr 3d": 29, "Al 3p": 7, "C 2p": 6, "the rest": 5}, "states_at_the_fermi_level_per_eV_per_atom_of_its_element": {"Mo 4d": 0.68, "Cr 3d": 0.74, "Al 3p": 0.11, "C 2p": 0.095}}, "ground_state": {"method": "r²SCAN", "program": "our DFT code", "energy_above_hull_meV_per_atom": 58, "magnetic_order": "ferromagnetic"}, "notes_on_the_results": {"notes": ["Within 1.5 eV of the Fermi level the density of states, per eV and atom and averaged over about 0.1 eV, is highest (0.74) at the upper end of that range. Within 1.5 eV of the Fermi level it is lowest (0.41) at −1.10 eV."]}, "run_times": {"this_property": ["Our DFT code, r²SCAN single point with density of states (24 atoms, 8×8×8 k-mesh, 15×15×15 k-mesh for the density of states, spin-polarised): 10 min on 16 vCPUs (Intel Xeon)."]}}